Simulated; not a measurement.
{"formula": "Mg3(BO3)2", "space_group": "Pnnm", "property": "relaxed structure and ground state", "method": {"name": "r²SCAN+D4", "program": "dft", "in_general": "The crystal is relaxed with density functional theory in a plane-wave PAW code, using r²SCAN+D4, with spin. That is r²SCAN, a meta-GGA functional, with the D4 correction for dispersion forces. DFT starts from a learned potential's guess (PET-MAD or PET-OMat) where that lies near the starting structure, and from the starting structure too where the guess goes far. A few collinear magnetic orders are tried wherever a moment survives, and the relaxation keeps the starting symmetry unless such an order lowers it. All this is at 0 K, for perfectly ordered crystals, without zero-point energy, spin–orbit coupling or a Hubbard U. D4 adds an attraction between pairs of atoms, whose strength goes by their elements, their numbers of neighbours and their estimated charges, and a term for triples. For many elements the pairs' strength can change abruptly with the number of neighbours, which put steps of up to 40 meV per atom in the energies of their measured crystals as we scaled the cells. Such steps turned up with Be, Na, Mg, K, Ca, Cr, Mn, Fe, Co, Ni, Rb, Sr, Tc, Ru, Pd, In, Sn, Cs, Ba, Eu, Re, Os, Tl and Pb, though seldom with some of them. Smaller ones, of up to about 7 meV per atom, also turned up with some of the other elements, most often Mo and W."}, "notes": ["The dispersion term of r²SCAN+D4 can change abruptly with an atom's number of neighbours. As we scaled measured crystals' cells, this put steps of up to 29 meV per atom in the energies of some with Mg. We didn't check this crystal or its elements' references for such a step. One could make its cell and energy wrong."], "values": {"volume_Å3_per_atom": 9.2, "density_g_per_cm3": 3.13, "formation_energy_eV_per_atom": -2.92, "band_gap_eV": 6.26, "least_direct_gap_eV": 6.59, "magnetic_order": "none"}, "structure": {"cell": {"a": 4.489, "b": 5.374, "c": 8.386}, "sites": [["Mg", "2a", 0, 0, 0], ["Mg", "4f", 0, 0.5, 0.1866], ["B", "4g", 0.4536, 0.2558, 0], ["O", "4g", 0.2506, 0.6789, 0], ["O", "8h", 0.2024, 0.7043, 0.3606]], "relaxed_in": "r²SCAN+D4", "starting_structure": "a measured one from the Crystallography Open Database", "before_relaxation": {"space_group": "Pnnm", "cell": {"a": 4.497, "b": 5.398, "c": 8.416}, "sites": [["Mg", "2a", 0, 0, 0], ["Mg", "4f", 0, 0.5, 0.1872], ["B", "4g", 0.4547, 0.2546, 0], ["O", "4g", 0.2502, 0.6778, 0], ["O", "8h", 0.2029, 0.7045, 0.3613]]}}, "measured": ["Measured at an unlisted temperature: a = 4.497 Å, b = 5.398 Å and c = 8.416 Å (Zeitschrift für Kristallographie 166, 129, 1984; COD 9011448). The relaxed volume is 1.0% smaller. In the measured cell, the relaxed fractional coordinates put every atom within 0.01 Å of its measured place."], "notes_on_the_results": {"notes": ["Relaxed Mg₃(BO₃)₂: space group Pnnm, 22 atoms in the primitive cell, 9.20 Å³ per atom, 3.13 g/cm³", "Neighbours: Mg1 has 6 O (2 at 2.06 and 4 at 2.09 Å) [MgO₆ octahedron, angles 68 to 112°]. Mg2 has 6 O (2 at 2.04, 2 at 2.11 and 2 at 2.15 Å) [MgO₆ octahedron, angles 82 to 105°]. B has 3 O (1 at 1.37 and 2 at 1.39 Å). O1 has 1 B at 1.37 Å and 3 Mg (1 at 2.06 and 2 at 2.15 Å). O2 has 1 B at 1.39 Å and 3 Mg (1 at 2.04, 1 at 2.09 and 1 at 2.11 Å). The shortest Mg–Mg distance is 3.11 Å.", "Formation energy: −2.920 eV per atom, from hcp Mg (space group P6_3/mmc), α-rhombohedral B (space group R-3m) and O₂ molecules.", "Magnetism: no moments survive from a start with parallel spins.", "Band gap (r²SCAN+D4): 6.26 eV, indirect, from a point near k = (0.43, 0, 0) to Γ. The least direct gap is 6.59 eV, at Γ. Here k is in the reciprocal axes of the conventional cell."]}, "run_times": {"this_calculation": ["The learned potential PET-MAD, first guess at the structure, which DFT may not use (22 atoms): 10 s on 4 vCPUs (Intel Xeon).", "r²SCAN+D4 single point, 2 runs (22 atoms): 17 s (48 k-points, spin-polarised) and 22 s (180 k-points) on 4 vCPUs.", "r²SCAN+D4 relaxation (22 atoms, 48 k-points, 6 steps): 8 s on 16 vCPUs (Intel Xeon).", "r²SCAN+D4 single point with band energies (22 atoms, 48 k-points, bands at 86 k-points): 7 s on 16 vCPUs (AMD EPYC).", "r²SCAN+D4 single point with band energies (22 atoms, 48 k-points, bands at 16 k-points): 7 s on 4 vCPUs (AMD EPYC).", "Together these used 7.7 vCPU-minutes."]}}